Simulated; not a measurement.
{"formula": "WMo", "space_group": "Cmme", "property": "orbital make-up of the electronic states", "method": {"name": "r²SCAN, with Löwdin's projections of the states", "program": "our DFT code", "known_error": "In our tests on 61 crystals, our DFT code and VASP agreed within 0.05 eV on a centre and 1 point on a share nine times in ten, but another choice of orbitals often changes a share by 10 to 60% of itself, and typically moves a centre by 0.1 eV, or by 0.3 for an early metal's d and 0.7 for a metal's p."}, "notes": ["Our DFT code projects the states on free atoms' orbitals, made orthogonal by Löwdin's method, and our own script averages over energy, so counts and shares are approximate.", "A shell's centre is the mean energy of the middle 80% of its filled states, over all its element's atoms, and its marks are the means around their 10% and 90% points. Its count includes its share of the bonds, so a formally empty shell has one too.", "Energies are from the Fermi level, and states are counted down to −17 eV. A shell may have gaps between its marks, so its centre is a mean and needn't be a level. Weight in a distant band can pull a mark far out, and the centre too.", "Densities of states are of both spins, and are converged to about 5%, except beside narrow peaks and in dips. Those at the Fermi level are averaged over about 0.1 eV, so beside a steep edge they take in its tail.", "The rest of the states lies in shells that aren't named, such as most elements' outer s, or in no orbital, as between the atoms. Most metals' empty p shells aren't projected on, so their neighbours' counts and shares take in part of that weight.", "These states are calculated without spin–orbit coupling, which would split W 5d."], "values": {"filled_shells": {"W 5d": {"electrons_per_atom": 4.9, "centre_eV": -3.23, "lower_mark_eV": -5.4, "upper_mark_eV": -1.3}, "Mo 4d": {"electrons_per_atom": 5.1, "centre_eV": -3.02, "lower_mark_eV": -4.9, "upper_mark_eV": -1.2}}, "states_at_the_fermi_level_per_eV_per_atom": 0.46, "mean_states_per_eV_per_atom_in_ranges_from_the_fermi_level": {"−1.5 to 0 eV": 0.49, "−0.3 to 0 eV": 0.44, "0 to 0.3 eV": 0.57, "0 to 1.5 eV": 0.82}, "shares_at_the_fermi_level_percent": {"Mo 4d": 48, "W 5d": 38, "the rest": 14}, "states_at_the_fermi_level_per_eV_per_atom_of_its_element": {"W 5d": 0.35, "Mo 4d": 0.44}}, "structure": {"cell": {"a": 3.16, "b": 4.47, "c": 8.936}, "sites": [["W", "4g", 0, 0.25, 0.1255], ["Mo", "4g", 0, 0.25, 0.6246]], "relaxed_in": "r²SCAN", "starting_structure": "a calculated one from the Alexandria database"}, "ground_state": {"method": "r²SCAN", "program": "our DFT code", "energy_above_hull_meV_per_atom": 10, "magnetic_order": "none"}, "notes_on_the_results": {"notes": ["Within 1.5 eV of the Fermi level the density of states, per eV and atom and averaged over about 0.1 eV, is highest (1.11) at the upper end of that range. Within 1.5 eV of the Fermi level it is lowest (0.37) at −0.65 eV.", "The remaining notes are on the crystal's structure and ground state.", "The crystal lies 10 meV per atom above another structure of this formula, one from OQMD in space group Pm-3m."]}, "run_times": {"this_property": ["Our DFT code, r²SCAN single point with density of states (4 atoms, 784 k-points, 5,000-point k-mesh for the density of states): 33 s on 4 vCPUs (AMD EPYC)."]}}